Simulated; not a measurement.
{"formula": "PbAm3I8", "space_group": "P3m1", "property": "magnetic ordering temperature, exchange couplings and magnons", "method": {"name": "r²SCAN+rVV10 fit to collinear orders' energies, with a classical Monte Carlo", "program": "The DFT code and UppASD 6.0.2", "known_error": "Our tests had too few crystals with such spins to give its error."}, "notes": ["These values belong to the calculated collinear order, which may well not be the real one, and another order would have others.", "The couplings are from the energies of collinear orders, with the relaxed crystal held. 13 runs were made, in cells of up to 24 atoms. The k-meshes have 24 to 49 points.", "The Curie–Weiss temperature is much rougher than an ordering temperature, and can have the wrong sign where couplings compete.", "With the same couplings, quantum spins S would have mean-field and Curie–Weiss temperatures (S + 1)/S times as large as these classical ones.", "An element's sites are numbered as they come in the structure.", "The remaining notes are on the crystal's structure and ground state.", "Nearly all the compounds of Am from which the hull is built are copies of like elements' compounds, so a missing competing phase is likelier than usual.", "A partly filled 5f shell has several states in r²SCAN, and a calculation can end in one that is up to 0.1 eV per atom above the lowest, with another gap and another ranking of the magnetic orders. In our tests against measurement, r²SCAN bound trivalent americium too weakly, by about 0.8 eV for each Am atom, and tetravalent by 0.4. So it can make americium divalent where it really isn't.", "The ground state's moments on americium are the spins alone, without the orbital moments that spin–orbit coupling brings. In trivalent americium, the usual kind, the orbital moment cancels the spin, so americium may really have no moment.", "r²SCAN puts the filled 5f levels of americium too high and the empty ones too low, so the real gap may be much wider than r²SCAN's, as it was by 1.5 to 2 eV in our tests of three dioxides.", "With spin–orbit coupling a gap in r²SCAN+rVV10 is usually too narrow, so it needn't be nearer the real one than the gap without.", "r²SCAN+rVV10 can choose the wrong magnetic order, or give one to a crystal that really has none."], "caution": "Some of these results are doubtful; see the notes after them.", "values": {"curie_temperature_K": null}, "structure": {"cell": {"a": 4.569, "c": 28.189}, "sites": [["Pb", "1a", 0, 0, 0], ["Am", "1a", 0, 0, 0.2498], ["Am", "1b", "1/3", "2/3", 0.5], ["Am", "1b", "1/3", "2/3", 0.7496], ["I", "1a", 0, 0, 0.4344], ["I", "1a", 0, 0, 0.684], ["I", "1b", "1/3", "2/3", 0.1841], ["I", "1b", "1/3", "2/3", 0.9334], ["I", "1c", "2/3", "1/3", 0.0665], ["I", "1c", "2/3", "1/3", 0.3154], ["I", "1c", "2/3", "1/3", 0.5656], ["I", "1c", "2/3", "1/3", 0.8152]], "relaxed_in": "r²SCAN+rVV10", "starting_structure": "a guess, made by putting other elements into another crystal's structure, with its cell estimated from like compounds, by learned potentials and a fit to DFT's volumes"}, "ground_state": {"method": "r²SCAN+rVV10", "program": "dft", "energy_above_hull_meV_per_atom": 10, "magnetic_order": "ferromagnetic", "kind_of_order_is_decided_in_this_method": false}, "notes_on_the_results": {"notes": ["Because of the f moments of Am, none of the figures below is given as a value.", "They are fitted to E = −Σ J e·e over pairs of unit vectors, so a positive J favours parallel spins. There are 8 couplings, out to 14.3 Å, which take in those of longer bonds. The fit has no separate term for 6 bonds within that reach, the shortest at 7.91 Å, so their couplings are either missing or taken in by others. The model lacks a coupling between spins two steps apart along a row of neighbours, at 9.1 Å, which no order in a merely doubled cell can show. The fit misses the energies by 0.00 meV per spin, where those energies span 19 meV per spin. The spins are Am1 7.0, Am2 7.0 and Am3 7.0 μB, by the orders' net moments. Spin–orbit coupling is left out, and the functional describes the f moments of Am badly, so what follows may be far from the truth.", "The chief couplings in meV, each with the first atom's number of such neighbours: Am1–Am1 +4.62 (6 at 4.57 Å); Am2–Am2 +4.64 (6 at 4.57 Å); Am3–Am3 +4.62 (6 at 4.57 Å); Am2–Am3 +0.02 (1 at 7.04 Å), 0.00 (6 at 8.39 Å); Am1–Am2 +0.04 (3 at 7.53 Å), 0.00 (3 at 8.81 Å); Am1–Am3 0.00 (3 at 14.34 Å).", "All of one atom's couplings add up to: Am1 +27.9, Am2 +28.0, Am3 +27.7 meV.", "In the model this order is stable against every small turn, so no spiral, canting or other order lies lower. But the coupling that the model lacks, two steps along a row, can turn such an order into a spiral, and usually lowers the ordering temperature. So a spiral isn't ruled out for the crystal.", "In a classical Monte Carlo (UppASD) it orders at 54 K, against 108 K in mean field. In one direction its order has next to no stiffness, since its layers or chains are hardly coupled or since couplings cancel, and a lone layer or chain of such spins never quite orders. So the Monte Carlo's figure is only an estimate: the temperature at which the order spreads across the finite sample that was simulated, or across one of its layers. Whether and where the real crystal orders would depend on its anisotropy and on quantum fluctuations, which are left out. The Curie–Weiss temperature is +108 K for these classical spins.", "Magnons, by UppASD's linear spin-wave theory without anisotropy: their band is 12 meV wide, and the stiffness D of ħω = Dq² is 6.8 meV Å², the geometric mean of three principal values that run from 0.18 to 41. That is an exchange stiffness A of 0.11 pJ/m.", "The remaining notes are on the crystal's structure and ground state.", "The magnetic order is undecided, since the lowest states are too close to rank with confidence."]}, "run_times": {"this_property": ["r²SCAN+rVV10 single point, 4 runs (12 atoms, 49 k-points, spin-polarised): 3.7 to 4.3 min each on 4 vCPUs (Intel Xeon), summing to 16 min.", "r²SCAN+rVV10 single point, 9 runs (24 atoms, 24 k-points, spin-polarised): 1.8 to 7.7 min each on 16 vCPUs, summing to 38 min.", "UppASD, classical Heisenberg Monte Carlo temperature scan with the model's ground state and spin waves (3 spins and 25 couplings per cell, supercells of some thousands of spins): 29 s on 16 vCPUs (Intel Xeon).", "Together these used 11 vCPU-hours."]}}